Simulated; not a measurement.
{"formula": "La2Rh2AuSi3", "space_group": "Amm2", "property": "relaxed structure and formation energy", "method": {"name": "r²SCAN", "program": "our DFT code", "known_error": "On alloys and other crystals with few anions or none in our tests, it missed measured formation enthalpies by 0.05 eV per atom and volumes by 1.5% on average. Its competing phases and elements may have used any of our builds. Put on one zero, their energies agreed within 0.13 meV per atom in nine of ten, but about one magnetic run in fifty ended in another state."}, "notes": ["A learned potential took the relaxation's first steps, and DFT finished it. No distortion of lower symmetry was looked for, except any that an order of spins or orbitals brings, so the crystal may be unstable against one.", "The values with spin–orbit coupling rest on a further run, with no atom moved. All the others leave it out. In our tests on six compounds, our DFT code and VASP differed by 0.01 eV per atom on average in the coupling's effect on the formation energy.", "The hull is built from a list of measured and predicted phases of these elements, in the same method. Most of those were relaxed by a learned potential and then loosely by DFT, which in a few left the potential's cell as it was.", "In our tests the cohesive energies of 22 transition metals missed by 0.4 eV per atom on average, and a compound carries its elements' errors in proportion.", "The states at the Fermi level are averaged over about 0.1 eV.", "A label such as La1 counts that element's sites, in the structure's order.", "The formation energy is relative to double hcp La, fcc Rh, fcc Au and diamond Si.", "Our list of phases has no other structure of this formula, so none was compared."], "structure": {"cell": {"a": 4.202, "b": 4.176, "c": 17.772}, "sites": [["La", "2a", 0, 0, 0], ["La", "2b", 0.5, 0, 0.2132], ["Rh", "2a", 0, 0, 0.3572], ["Rh", "2b", 0.5, 0, 0.8568], ["Au", "2a", 0, 0, 0.6431], ["Si", "2a", 0, 0, 0.7887], ["Si", "2b", 0.5, 0, 0.4272], ["Si", "2b", 0.5, 0, 0.5662]], "relaxed_in": "r²SCAN", "before_relaxation": {"source": "a guess, made by putting other elements into another crystal's structure, and relaxing or resizing it with learned potentials", "space_group": "Amm2", "cell": {"a": 4.197, "b": 4.173, "c": 17.71}, "sites": [["La", "2a", 0, 0, 0], ["La", "2b", 0.5, 0, 0.2125], ["Rh", "2a", 0, 0, 0.3567], ["Rh", "2b", 0.5, 0, 0.8558], ["Au", "2a", 0, 0, 0.6432], ["Si", "2a", 0, 0, 0.7882], ["Si", "2b", 0.5, 0, 0.4257], ["Si", "2b", 0.5, 0, 0.5652]]}}, "values": {"formation_energy_eV_per_atom": -1.056, "energy_above_hull_meV_per_atom": 2, "cohesive_energy_eV_per_atom": 5.58, "band_gap_eV": 0.0, "states_at_fermi_level_per_eV_per_atom": 0.52, "unenhanced_sommerfeld_coefficient_mJ_per_K2_per_mol_of_atoms": 1.22, "density_g_per_cm3": 8.15, "volume_Å3_per_atom": 19.49, "magnetic_order": "none", "formation_energy_with_spin_orbit_eV_per_atom": -1.068, "band_gap_with_spin_orbit_eV": 0.0, "states_at_fermi_level_with_spin_orbit_per_eV_per_atom": 0.51, "dimensions_of_bonding": 3, "is_polar": true, "nearest_neighbours_Å": {"Rh–Si": 2.42, "Si–Si": 2.47, "Au–Si": 2.51, "La–Si": 3.19, "La–Au": 3.21}, "neighbours": {"La1": "8 Si (4 at 3.19 and 4 at 3.23 Å), 4 Rh (2 at 3.29 and 2 at 3.30 Å) and 2 Au at 3.29 Å [1 more Si at 3.75 Å]", "La2": "4 Au at 3.21 Å, 6 Si (4 at 3.25 and 2 at 3.34 Å) and 4 Rh (2 at 3.30 and 2 at 3.31 Å) [1 more Si at 3.80 Å]", "Rh1 and Rh2": "4 Si at 2.42 to 2.44 Å, 4 Rh at 2.96 Å and 4 La at 3.29 to 3.31 Å", "Au": "3 Si (2 at 2.51 and 1 at 2.59 Å) and 6 La (4 at 3.21 and 2 at 3.29 Å)", "Si1": "4 Rh at 2.42 Å, 1 Au at 2.59 Å and 4 La at 3.25 Å [1 more La at 3.75 Å]", "Si2": "4 Rh (2 at 2.43 and 2 at 2.44 Å), 1 Si at 2.47 Å and 4 La at 3.23 Å [1 more La at 3.80 Å]", "Si3": "1 Si at 2.47 Å, 2 Au at 2.51 Å and 6 La (4 at 3.19 and 2 at 3.34 Å)"}, "lowest_mixture_of_other_formulas": [{"formula": "LaRh2Si2", "space_group": "I4/mmm", "share_of_atoms": 0.625, "formation_energy_eV_per_atom": -1.129, "structure_is_from": "the Materials Project"}, {"formula": "LaAuSi", "space_group": "P6_3/mmc", "share_of_atoms": 0.375, "formation_energy_eV_per_atom": -0.94, "structure_is_by_analogy": true}], "energy_above_that_mixture_meV_per_atom": 2}, "notes_on_the_results": {"notes": ["The relaxed crystal is itself among the listed phases, one built by analogy with a form of Nd₂Rh₂CuSi₃.", "No lower state came from starting with parallel or opposed spins."]}, "run_times": {"relaxation_and_ground_state": ["The learned potential PET-MAD, first guess at the structure, which DFT may not use (8 atoms): 12 s on 4 vCPUs (AMD EPYC).", "Our DFT code, r²SCAN single point, 9 runs (8 atoms): from 14 s (200 k-points, light settings) to 53 s (200 k-points, spin-polarised, light settings) on 4 vCPUs (AMD EPYC), summing to 4.0 min.", "Our DFT code, r²SCAN single point, 4 runs (16 atoms, spin-polarised, light settings): from 17 s (100 k-points) to 30 s (144 k-points) on 16 vCPUs (AMD EPYC), summing to 84 s.", "Our DFT code, r²SCAN relaxation (8 atoms, 280 k-points, 5 steps): 13 s on 16 vCPUs (AMD EPYC).", "Our DFT code, r²SCAN single point with band energies (8 atoms, 320 k-points, bands at 254 k-points): 11 s on 16 vCPUs (AMD EPYC).", "Our DFT code, r²SCAN single point with density of states (8 atoms, 189 k-points, 1,512-point k-mesh for the density of states): 15 s on 16 vCPUs (AMD EPYC).", "Our DFT code, r²SCAN+SOC single point with density of states (8 atoms, 189 k-points, 1,512-point k-mesh for the density of states): 46 s on 16 vCPUs (AMD EPYC).", "Together these used 62 vCPU-minutes."]}}